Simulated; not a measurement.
{"formula": "Gd2H2I3Cl", "space_group": "P3m1", "property": "orbital make-up of the electronic states", "method": {"name": "r²SCAN+rVV10, with Löwdin's projections of the states", "program": "our DFT code", "known_error": "In our tests on 61 crystals, our DFT code and VASP agreed within 0.05 eV on a centre and 1 point on a share nine times in ten, but another choice of orbitals often changes a share by 10 to 60% of itself, and typically moves a centre by 0.1 eV, or by 0.3 for an early metal's d and 0.7 for a metal's p."}, "notes": ["Our DFT code projects the states on free atoms' orbitals, made orthogonal by Löwdin's method, and our own script averages over energy, so counts and shares are approximate.", "A shell's centre is the mean energy of the middle 80% of its filled states, over all its element's atoms, and its marks are the means around their 10% and 90% points. Its count includes its share of the bonds, so a formally empty shell has one too.", "r²SCAN puts Gd's filled 4f states about 3 eV too high, and its empty ones too low.", "Energies are from the valence-band top, and states are counted down to −12 eV, or −17 for Gd 5d, I 5p and Cl 3p. A shell may have gaps between its marks, so its centre is a mean and needn't be a level. Weight in a distant band can pull a mark far out, and the centre too.", "The shares of the highest filled and the lowest empty state are means over any states that are degenerate with them. Those within 0.3 eV can differ, since a flatter band nearby can outweigh that state.", "The rest of the states lies in shells that aren't named, such as most elements' outer s, or in no orbital, as between the atoms. Most metals' empty p shells aren't projected on, so their neighbours' counts and shares take in part of that weight.", "The d shell of Gd is wide enough to take in part of the neighbours' states, so its weight in the filled states can be too high.", "These states are calculated without spin–orbit coupling, which would split Gd 4f and I 5p.", "The remaining notes are on the crystal's structure and ground state.", "The gap of a halide in r²SCAN+rVV10 is typically 25 to 35% too narrow, by our tests.", "With spin–orbit coupling a gap in r²SCAN+rVV10 is usually too narrow, so it needn't be nearer the real one than the gap without.", "r²SCAN+rVV10 can choose the wrong magnetic order, or give one to a crystal that really has none."], "structure": {"cell": {"a": 3.967, "c": 14.805}, "sites": [["Gd", "1a", 0, 0, 0], ["Gd", "1a", 0, 0, 0.4732], ["H", "1b", "1/3", "2/3", 0.4765], ["H", "1c", "2/3", "1/3", 0.9998], ["I", "1b", "1/3", "2/3", 0.1444], ["I", "1b", "1/3", "2/3", 0.8553], ["I", "1c", "2/3", "1/3", 0.6189], ["Cl", "1c", "2/3", "1/3", 0.3605]], "relaxed_in": "r²SCAN+rVV10", "starting_structure": "a calculated one from the Open Quantum Materials Database"}, "values": {"filled_shells": {"Gd 5d": {"electrons_per_atom": 2.0, "centre_eV": null, "lower_mark_eV": null, "upper_mark_eV": -0.7}, "Gd 4f": {"electrons_per_atom": 7.1, "centre_eV": -4.18, "lower_mark_eV": -4.4, "upper_mark_eV": -4.0}, "H 1s": {"electrons_per_atom": 1.2, "centre_eV": -2.38, "lower_mark_eV": -4.3, "upper_mark_eV": -0.7}, "I 5p": {"electrons_per_atom": 5.2, "centre_eV": -1.67, "lower_mark_eV": -3.3, "upper_mark_eV": -0.6}, "Cl 3p": {"electrons_per_atom": 5.4, "centre_eV": -3.33, "lower_mark_eV": -4.4, "upper_mark_eV": -2.0}}, "shares_within_0.3_eV_of_the_valence_band_top_percent": {"I 5p": 69, "H 1s": 13, "Gd 5d": 13, "Gd 4f": 3, "Cl 3p": 1, "the rest": 1}, "shares_within_0.3_eV_of_the_conduction_band_bottom_percent": {"Gd 4f": 96, "Gd 5d": 2, "the rest": 1}, "shares_of_the_highest_filled_state_percent": {"I 5p": 61, "H 1s": 22, "Gd 5d": 10, "Gd 4f": 4, "Cl 3p": 2, "the rest": 1}, "shares_of_the_lowest_empty_state_percent": {"Gd 4f": 95, "Gd 5d": 3, "the rest": 2}}, "ground_state": {"method": "r²SCAN+rVV10", "program": "our DFT code", "energy_above_hull_meV_per_atom": 9, "magnetic_order": "antiferromagnetic"}, "notes_on_the_results": {"notes": ["Part of Gd 5d lies far down, among the s bands, which pull its lower mark down to −8.8 eV, and can pull its centre too, which comes out at −2.52 eV, so neither is given as a value."]}, "run_times": {"this_property": ["Our DFT code, r²SCAN+rVV10 single point with density of states (16 atoms, 84 k-points, 448-point k-mesh for the density of states, spin-polarised): 4.2 min on 16 vCPUs (Intel Xeon)."]}}